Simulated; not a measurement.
{"formula": "Cs4PbBr6", "space_group": "R-3c", "property": "the gap and the moments in a hybrid functional", "method": {"name": "a hybrid functional, starting from the crystal as relaxed in r²SCAN+rVV10", "program": "dft", "settings": {"hybrid": "B3LYP"}, "run_in": "B3LYP", "as_run": ["The DFT code calculated the crystal as relaxed in r²SCAN+rVV10, with no atom moved, in B3LYP, which has 20% exact exchange at every range, with parameters fitted to molecules."], "in_general": "Bands and any moments are made self-consistent in the hybrid from the ground state's magnetic order, with atoms held and without spin–orbit coupling. The less a crystal screens, the more exact exchange it needs. In our tests against 125 nonmagnetic solids' measured gaps, HSE06 was mostly nearer where PBE0 gave under 5 eV, which averaged 0.5 too wide. PBE0 was nearer above. Beyond 6.5 eV both fell short. The DFT code gives the levels and the moments, and our own scripts find the band edges among them.", "caveats": ["Spin–orbit coupling, which is left out, may narrow this gap. In our tests on 186 insulators with lead, pooled over methods from PBE and r²SCAN to hybrids and G₀W₀, it took 0.3 eV off the gap in the median, and up to 1.4."]}, "notes": ["The DFT code calculated the crystal as relaxed in r²SCAN+rVV10, with no atom moved, in B3LYP, which has 20% exact exchange at every range, with parameters fitted to molecules."], "values": {"band_gap_by_B3LYP_in_eV": 5.14}, "structure": {"cell": {"a": 13.597, "c": 17.244}, "sites": [["Cs", "6a", 0, 0, 0.25], ["Cs", "18e", 0.3769, 0, 0.25], ["Pb", "6b", 0, 0, 0], ["Br", "36f", 0.0297, 0.1948, 0.398]], "relaxed_in": "r²SCAN+rVV10", "starting_structure": "a measured one from the Crystallography Open Database"}, "notes_on_the_results": {"notes": ["Band gap (B3LYP): 5.14 eV, direct, at Γ. The valence bands are as high at the zone-boundary point k = (0, 0, 1.5), to within 0.01 eV. Spin–orbit coupling, which is left out, may narrow this gap. In our tests on 186 insulators with lead, pooled over methods from PBE and r²SCAN to hybrids and G₀W₀, it took 0.3 eV off the gap in the median, and up to 1.4. r²SCAN+rVV10's own gap is 4.20 eV, and direct. Here k is in the reciprocal axes of the conventional cell."]}, "run_times": {"this_calculation": ["B3LYP single point (22 atoms, 2×2×2 k-mesh): 14 s on 32 vCPUs (AMD EPYC)."]}}